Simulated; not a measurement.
{"formula": "Ba2S3", "space_group": "I4_1md", "property": "dielectric response", "method": {"name": "r²SCAN perturbation theory for the field, and r²SCAN+rVV10 finite displacements for the vibrations, at 0 K", "program": "dft", "known_error": "In our tests against measurements, in r²SCAN, electronic permittivities of main-group and closed-shell compounds were typically 4% too high (65 crystals), and static ones under 20 were 4% off (85, mostly measured at room temperature)."}, "notes": ["The indices and the reflectance, at normal incidence, hold well below the gap and above the vibrations, and the polarisability is by Clausius and Mossotti's relation. A single permittivity is a mean over directions, and the single index and the reflectance follow from the mean electronic permittivity. The principal indices are listed lowest first, and the birefringence is their spread.", "Tensors have x along a and y in the plane of a and b, and a Born tensor is that of the atom at its site's listed position, with a row for each direction of the field. An element's sites are numbered in the structure's order.", "The listed frequencies are harmonic, at Γ and transverse, with each degenerate set given once. Stability away from Γ wasn't calculated.", "The static permittivity is for a cell that keeps its shape, so it leaves out any part from a piezoelectric strain.", "The remaining notes are on the crystal's structure and ground state.", "The gap in r²SCAN+rVV10 is typically 20 to 30% too narrow, by our tests."], "structure": {"cell": {"a": 5.949, "c": 16.089}, "sites": [["Ba", "4a", 0, 0, 0], ["Ba", "4a", 0, 0, 0.4003], ["S", "4a", 0, 0, 0.1978], ["S", "8b", 0, 0.3227, 0.8376]], "relaxed_in": "r²SCAN+rVV10", "starting_structure": "a calculated one from the Materials Project"}, "values": {"static_permittivity": 12.8, "electronic_permittivity": 4.9, "ionic_permittivity": 7.92, "refractive_index": 2.21, "principal_refractive_indices": [2.174, 2.232, 2.232], "birefringence": 0.058, "reflectance_below_the_gap": 0.142, "electronic_polarisability_Å3_per_formula_unit": 19.2, "static_permittivity_tensor": [[14.3, 0, 0], [0, 14.3, 0], [0, 0, 9.93]], "electronic_permittivity_tensor": [[4.98, 0, 0], [0, 4.98, 0], [0, 0, 4.72]], "born_charges_e": [{"site": "Ba1", "mean": 2.76, "tensor": [[3.21, 0, 0], [0, 2.37, 0], [0, 0, 2.7]]}, {"site": "Ba2", "mean": 2.55, "tensor": [[2.44, 0, 0], [0, 2.56, 0], [0, 0, 2.66]]}, {"site": "S1", "mean": -2.61, "tensor": [[-2.67, 0, 0], [0, -2.62, 0], [0, 0, -2.53]]}, {"site": "S2", "mean": -1.36, "tensor": [[-1.51, 0, 0], [0, -1.14, 0.34], [0, 0.08, -1.42]]}], "infrared_active_frequencies_cm-1": [34, 68, 78, 99, 101, 134, 161, 190, 195, 207, 225, 478], "permittivity_that_each_adds": [0.26, 2.65, 0.0, 0.06, 0.01, 2.02, 1.23, 0.69, 0.44, 0.14, 0.41, 0.0], "other_optical_frequencies_cm-1": [93, 115, 153, 156, 172, 211, 477], "highest_polar_longitudinal_frequency_cm-1": 478}, "ground_state": {"method": "r²SCAN+rVV10", "program": "dft", "energy_above_hull_meV_per_atom": 39, "magnetic_order": "none"}, "notes_on_the_results": {"notes": ["Of the 7.92 that the ions add to the mean permittivity, 2.65 comes from the vibration at 68 cm⁻¹ (kinetic energy 61% S and 39% Ba), 2.02 from that at 134 cm⁻¹ (76% S and 24% Ba) and 1.23 from that at 161 cm⁻¹ (75% S and 25% Ba). The lowest vibration that adds 0.1 or more is at 34 cm⁻¹ (76% Ba and 24% S), and adds 0.26. The polar vibrations' mean frequency, weighted by what each adds and taken over inverse squares, is 88 cm⁻¹.", "The lowest optical vibration's kinetic energy is 76% Ba and 24% S, and the highest one's 100% S."]}, "run_times": {"this_property": ["r²SCAN+rVV10 finite-difference Γ-point phonons with their ground state (10 atoms, 75 k-points): 43 s on 16 vCPUs (AMD EPYC).", "r²SCAN DFPT permittivity and Born charges with their ground state (10 atoms, 75 k-points, further k-points of its own for the field's response): 19 s on 16 vCPUs (AMD EPYC).", "Together these used 17 vCPU-minutes."]}}